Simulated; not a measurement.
{"formula": "TlMoHBr6", "space_group": "C2", "property": "effective masses", "method": {"name": "r²SCAN+U+rVV10 without spin–orbit coupling or phonons, as the bare bands' conductivity masses, averaged over each edge's carriers at 300 K", "program": "The DFT code and BoltzTraP2 26.3.1"}, "notes": ["A carrier's mass is the harmonic mean over directions.", "The distance to the next band is the least at one k-point, among the states within 0.1 eV of the edge.", "Spin–orbit coupling on its heavy atoms can change the masses markedly.", "The moments are held in their order, which a real crystal may have lost at 300 K. Another order, even of nearly the same energy, can halve or double a heavy mass.", "Values are capped at 50 mₑ. A heavier mass is only rough, and the interpolation's noise can make it far too light.", "These masses can depend strongly on the U, and with the same U two codes differed by a quarter in one of our tests. Real carriers in such a crystal may hop as small polarons, which are left out.", "The remaining notes are on the crystal's structure and ground state.", "r²SCAN+U+rVV10 can choose the wrong magnetic order, or give one to a crystal that really has none."], "caution": "Some of these results are doubtful; see the notes after them.", "structure": {"cell": {"a": 6.924, "b": 12.813, "c": 6.562, "beta": 112.99}, "sites": [["Tl", "2a", 0, 0, 0], ["Mo", "2a", 0, 0.3086, 0], ["H", "2b", 0, 0.3092, 0.5], ["Br", "4c", 0.2131, 0.3018, 0.7438], ["Br", "4c", 0.237, 0.4542, 0.2486], ["Br", "4c", 0.2446, 0.6693, 0.7508]], "relaxed_in": "r²SCAN+U+rVV10 (U = 2.7 eV on Mo)", "starting_structure": "a calculated one from the Alexandria database"}, "values": {"electron_mass_mₑ": 20, "electron_masses_by_direction_mₑ": {"at 2° from a": 9.2, "along b": 41, "at 2° from the normal to the ab plane": "over 50"}, "electron_density_of_states_mass_mₑ": 11, "effective_density_of_conduction_states_at_300_K_per_cm3": 9.5e+20, "distance_to_the_next_conduction_band_of_its_spin_eV": 2.05, "hole_mass_mₑ": 4.0, "hole_masses_by_direction_mₑ": {"along a": 2.5, "along b": 3.1, "normal to the ab plane": 36}, "hole_density_of_states_mass_mₑ": 5.5, "effective_density_of_valence_states_at_300_K_per_cm3": 3.2e+20, "distance_to_the_next_valence_band_of_its_spin_eV": 0.48}, "ground_state": {"method": "r²SCAN+U+rVV10", "program": "dft", "energy_above_hull_meV_per_atom": 69, "magnetic_order": "antiferromagnetic"}, "notes_on_the_results": {"notes": ["Electrons: 9.20 mₑ at 2° from a, 40.6 along b and 69 at 2° from the normal to the ab plane, with a harmonic mean of 20.3. Their density-of-states mass, with all bands and valleys, is 11.3 mₑ. At the edge's own wavevector, the next band of its spin lies 2.16 eV higher. Among the states within 0.1 eV of the edge, that vertical distance falls to about 2.05 eV.", "The gap of these bands, 0.61 eV, is well under HSE06's, 1.12, so their edges may be other states than the real ones, or have other shapes.", "The magnetic cell is twice as large as the crystal's primitive cell. That folds the bands, so the next band can be the same one, brought from another wavevector.", "The remaining notes are on the crystal's structure and ground state.", "The crystal's relaxation began in space group P1 with 9 atoms in the primitive cell, and ended within 0.03 Å of the higher symmetry of space group C2.", "The gap in r²SCAN+U+rVV10 may be too narrow, but a U on Mo or W can also open a gap in a crystal that is really a metal."], "on_the_method": {"known_error": "We have no test on magnets or on bands as narrow as its electrons' and holes', whose masses depend strongly on the functional and the U, and whose real carriers often hop as small polarons."}}, "run_times": {"this_property": ["r²SCAN+U+rVV10 single point with band energies, 6 runs (18 atoms, 90 k-points, spin-polarised): from 37 s (bands at 2 k-points) to 1.7 min (bands at 292 k-points) on 16 vCPUs, summing to 6.4 min.", "BoltzTraP2, band interpolation and Boltzmann transport (18 atoms, 4 bands, 549 irreducible k-points): 4 s on 4 vCPUs (AMD EPYC).", "Together these used 1.7 vCPU-hours."]}}